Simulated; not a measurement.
{"formula": "ScTiCo2Sb2", "space_group": "Pmn2_1", "property": "magnetocrystalline anisotropy and orbital moments", "method": {"name": "r²SCAN with spin–orbit coupling, in the projected form, by second variation, summed by tetrahedra, without the spins' canting", "program": "dft", "known_error": "On 20 ferromagnetic metals in our tests, given their measured structures and orders, it had the measured easy direction for 16 and the anisotropy constant within a factor of two for 10, but another order can reverse its sign. r²SCAN has no unique form for spins that can tilt. On 60 random magnets with small cells, in the DFT code but with smearing, older PAW data and coarser k-meshes, the spin–orbit part in its multicollinear form, which we trust less, differed from the projected form's by a median of 21%, and had the other sign for 6."}, "notes": ["The anisotropy is for 0 K, and includes the dipolar energy. We haven't tested the orbital moments against measurements.", "An element's sites are numbered as they come in the structure.", "The remaining notes are on the crystal's structure and ground state.", "r²SCAN puts the magnetic metals Cr, Fe and Co too low in energy beside many of their compounds, so one that has been made can seem unstable, most of all where that element is among its competing phases."], "caution": "Some of these results are doubtful; see the notes after them.", "structure": {"cell": {"a": 4.22, "b": 8.429, "c": 5.965}, "sites": [["Sc", "2a", 0, 0.1269, 0], ["Ti", "2a", 0, 0.6234, 0.0103], ["Co", "2a", 0, 0.3831, 0.2626], ["Co", "2a", 0, 0.8633, 0.242], ["Sb", "2a", 0, 0.1284, 0.4978], ["Sb", "2a", 0, 0.6218, 0.5138]], "relaxed_in": "r²SCAN", "starting_structure": "a calculated one from the Open Quantum Materials Database"}, "values": {"anisotropy_constant_MJ_per_m3": 0.026, "anisotropy_energy_meV_per_magnetic_atom": 0.0085, "easy_axis": "b", "hard_axis": "c", "direction_is_clear_of_the_k_point_error": false, "spin_magnetisation_T": 0.05, "orbital_moments_μB": {"spins along b": {"Ti": -0.004, "Co1": 0.014, "Co2": 0.023}, "spins along a": {"Ti": -0.001, "Co1": 0.015, "Co2": 0.015}}}, "ground_state": {"method": "r²SCAN", "program": "dft", "energy_above_hull_meV_per_atom": 83, "magnetic_order": "ferromagnetic", "kind_of_order_is_decided_in_this_method": false}, "notes_on_the_results": {"notes": ["Spin–orbit coupling is added to the collinear state by second variation. In r²SCAN the spin moments within atomic spheres are Ti −0.08, Co1 0.24, Co2 0.25 μB.", "The easiest direction comes out as b. Spins along a cost 0.0085 meV per magnetic atom more, and along c, the hardest, 0.0136. The barrier between the first two is K = 0.0256 MJ/m³, to within about 0.0319 from the k-points and how they are summed. K is too near its error, so which direction is easier isn't settled.", "In meV per magnetic atom, the energy along a less that along b is made of −0.0011 from spin–orbit coupling in second variation with smearing, +0.0096 from removing the smearing and +0.0000 from the dipolar fields between the atoms (without a sample's shape). Half the change in each element's spin–orbit energy is Sc +0.0005, Ti −0.0006, Co +0.0089, Sb −0.0100. That splits what two elements cause together equally between them, and would add up to the first part if second order were exact. The shares leave out what removing the smearing adds, so they are at best a rough guide to which element causes the anisotropy.", "Orbital moments are means over a site's atoms, projected on orthogonalised (Löwdin) atomic orbitals, in second variation, and positive where parallel to the atom's spin.", "The anisotropy field 2|K|/M would be 1.24 T and the hardness 3.46, but no field, magnetic hardness or energy product is given as a value, since K's sign isn't settled.", "The elements' parts nearly cancel, so second variation may be far off a self-consistent result.", "The dipolar part is summed over the spin density of the run without spin–orbit coupling. It leaves out each atom's field on itself, taking an atom to be all the points that lie nearest to it.", "In its projected form, r²SCAN sees the spin density only along the direction that is being tested, so a tilt of the spins away from that direction has no exchange field. Symmetry lets the spins cant when they lie along some of these directions. The projected form leaves out the energy of that canting, which can exceed the whole anisotropy, and reverse its sign.", "The finest k-mesh has 6,750 points. The directions' energies are summed on it by tetrahedra, which have no smearing but converge more slowly with the k-mesh. The density, the spin and orbital moments and the elements' shares have a Gaussian smearing of 0.1 eV. The PAW data and the cutoff, of 561 eV, are the defaults of the DFT code.", "The remaining notes are on the crystal's structure and ground state.", "The magnetic order is undecided, since the lowest states are too close to rank with confidence. DFT often gives a metal weak moments that the real one lacks, so this one's may not be real."]}, "run_times": {"this_property": ["r²SCAN single point (12 atoms, 250 k-points, spin-polarised): 53 s on 8 vCPUs (Intel Xeon).", "NumPy and SciPy, dipolar sum over the spin density: 5 s on 8 vCPUs (Intel Xeon).", "r²SCAN single point with force-theorem magnetic anisotropy, continued from the converged state, 2 runs (12 atoms, 250 k-points, spin-polarised): 6.7 min (2,000-point k-mesh for the non-self-consistent bands) and 15 min (6,750-point k-mesh for the non-self-consistent bands) on 8 vCPUs (Intel Xeon).", "Together these used 3.0 vCPU-hours."]}}